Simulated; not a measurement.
{"formula": "NiPdCuSn", "space_group": "I-4m2", "property": "electric field gradients and quadrupole couplings", "method": {"name": "r²SCAN", "program": "our DFT code", "known_error": "In our tests on 74 crystals, 83 quadrupole couplings of various elements lay typically 10% from the measured ones, and within 25% four times in five, though small ones can be far off."}, "notes": ["The gradients are for atoms at rest. Vzz is the tensor's principal value of largest size. A coupling is the size of eQVzz/h, for the isotope's tabulated quadrupole moment Q (Stone, IAEA, INDC(NDS)-0833, 2021).", "Spin–orbit coupling is left out, which can move the gradients at and beside Sn. In our tests it moved some heavy elements' by next to nothing, and Bi's in Bi₂Se₃ by over half.", "The gradient at Pd is what is left of large parts that cancel. In our repeats of gradients over 0.3 × 10²¹ V/m² that passed our other checks, our DFT code's and VASP's sizes differed by over a quarter at 3 of 36 sites of Pd and 12 of 55 of Pt.", "The gradient at Ni is less sure than the known error says. In our repeats of gradients over 0.3 × 10²¹ V/m² that passed our other checks, our DFT code's and VASP's sizes differed by over a quarter at 17 of 48 sites of Ni and 12 of 44 of Ir, against 4% of all others."], "caution": "Some of these results are doubtful; see the notes after them.", "values": {"sites": {"Ni": {"Vzz_1e21_V_per_m2": 2.57, "asymmetry": 0.0, "isotope": "61Ni", "quadrupole_coupling_size_MHz": 10.1, "highest_NQR_line_MHz": 5.04}, "Pd": {"Vzz_1e21_V_per_m2": 3.86, "asymmetry": 0.0, "isotope": "105Pd", "quadrupole_coupling_size_MHz": 61.7, "highest_NQR_line_MHz": 18.5}, "Cu": {"Vzz_1e21_V_per_m2": -3.1, "asymmetry": 0.0, "Vzz_axis": "along c", "isotope": "63Cu", "quadrupole_coupling_size_MHz": 16.5, "highest_NQR_line_MHz": 8.23}, "Sn": {"Vzz_1e21_V_per_m2": -5.36, "asymmetry": 0.0}}}, "structure": {"cell": {"a": 3.92, "c": 7.385}, "sites": [["Ni", "2a", 0, 0, 0], ["Pd", "2b", 0, 0, 0.5], ["Cu", "2c", 0, 0.5, 0.25], ["Sn", "2d", 0, 0.5, 0.75]], "relaxed_in": "r²SCAN", "starting_structure": "a calculated one from the Alexandria database"}, "ground_state": {"method": "r²SCAN", "program": "our DFT code", "energy_above_hull_meV_per_atom": 53, "magnetic_order": "none"}, "notes_on_the_results": {"notes": ["By Löwdin's projections, Cu's d orbitals hold 9.77 electrons, and dxy + dx²−y² − (dxz + dyz)/2 − dz² is −0.03, with z along the axis of Vzz. These counts move charge from anions to cations, so they compare only between sites with like neighbours, and to about 0.03 electron. A positive imbalance makes Vzz more positive, but uneven p orbitals, which aren't counted, often outweigh it.", "At Ni, Pd and Sn, a coarser mesh of k-points may change the gradient by up to a quarter, or by 0.04 × 10²¹ V/m² where it is small."]}, "run_times": {"this_property": ["Our DFT code, r²SCAN single point with electric field gradients (4 atoms, 18,000 k-points): 43 s on 16 vCPUs (AMD EPYC).", "Our DFT code, r²SCAN single point with electric field gradients (4 atoms, 6,615 k-points): 63 s on 4 vCPUs (AMD EPYC).", "Our DFT code, r²SCAN single point (4 atoms, 3,888 k-points): 46 s on 4 vCPUs (AMD EPYC).", "Together these used 19 vCPU-minutes."]}}